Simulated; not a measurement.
{"title": "On bare anatase TiO₂(101), NbF₅ converts the oxide: one Ti atom leaves with F ligands, and the rest of the reagent stays", "sort": "conversion", "process": "A model of a step in thermal atomic layer etching. Materials and reagents are varied systematically, so this pair needn't be a known or workable etch.", "surface": "bare anatase TiO₂(101). The reacting atom is one of the top Ti atoms, chosen for its low coordination. It starts with 5 O as neighbours.", "notation": "Each energy is that of its equation's right side less the left, so it's negative where energy is released. What isn't in square brackets is a gas.", "series": [{"series": "On oxides, NbF₅ converts the oxide: a metal atom leaves with F ligands, and the rest of the reagent stays", "what_changes": "the surface", "here": "bare anatase TiO₂(101)"}, {"series": "On bare anatase TiO₂(101), a reagent converts the oxide: one Ti atom leaves with F ligands, and the rest of the reagent stays", "what_changes": "the reagent", "here": "NbF₅"}], "method": {"slab": "The slab was cut from the bulk crystal, with 4 corrugated layers, of which the lowest is held. Its back is bare and relaxed. For this record DFT relaxed all but the 48 held atoms of the slab's 192 (Ti₆₄O₁₂₈), in a periodic cell of 12.73 by 12.73 Å at 107° (1.55 nm²) that is 32.5 Å high.", "dft": "Plane-wave PAW DFT in our DFT code, with a cutoff of 570 eV (around which the plane waves fade out), the Γ point alone, Gaussian smearing of 0.02 eV and a dipole correction. Each gas is one molecule in a box, at the same cutoff. Structures were converged on r²SCAN+rVV10's own forces, to 0.03 eV/Å unless a doubt says otherwise, by our optimiser, in which a learned potential only chooses the next point. Each energy is then a single point with a search for lower electronic states, magnetic ones included. The values in HSE06-D3(BJ), rev-vdW-DF2, RPBE and ωB97M-V are such single points on r²SCAN+rVV10's structures, and not those methods' own minima or saddles. RPBE has no dispersion term, so can put a state that dispersion binds, as it does a large adsorbed molecule, far too high.", "search": "Each changed surface was searched with the potential PET-MAD-S 1.6, learned from r²SCAN without spin, with D3(BJ) added, in 432 relaxations from random starts, short hot dynamics, ligands placed anew and hops of anions. Only forms in which every ligand is whole and bonded to some metal atom or the new centre, and no other metal atom has moved by over 1.6 Å, were counted. Those counts include a deeper search, from new starts and with more moves of anions, for the surface with 1 Nb in place of its Ti atom, and 1 F adsorbed. Molecules' shapes and spins were searched with the learned potential OrbMol-v2. DFT relaxed the lowest one or few of each, and its own lowest is given. A lower form may exist."}, "known_errors": ["This sort of step hasn't been checked against measurements on surfaces.", "A search with twice the effort and another seed led DFT to a form of one of the changed surfaces over 0.1 eV lower in 11 of 46 repeated cases (by up to 1.33 eV). Those repeats were made without any deeper search. On halides, slabs with 1.5 to 2.1 times the atoms changed 12 cases' energies by 0.076 eV on average (2.1% of their mean size), and by at most 0.22. VASP, on the same structures and where it found the same total moments, changed 26 cases' energies by 0.035 eV on average (1.3% of their mean size), and by at most 0.18. A finer k-mesh changed 24 cases' energies by 0.007 eV on average (0.2% of their mean size), and by at most 0.08.", "With two or more ligands on the atom, one search alone can miss a far lower form. ", "Molecules and crystals passed our check of the changes between like cases, against measured or tabulated enthalpies, which include the vibrations that these energies lack. r²SCAN+rVV10's mean errors, with their shares of the enthalpies' mean size, were 0.17 eV (5%) for 19 sublimations of halides, 0.10 eV (9%) for 13 gaseous dimers and adducts, 0.31 eV (33%) for 9 gas reactions that each exchange two to four F for Cl (half of it from InF₃ alone) and 0.33 eV (35%) for 4 reactions that form gaseous acetylacetonates. In the first two groups its values mostly lie above the enthalpies. On r²SCAN+rVV10's structures the four shares were 4, 8, 50 and 52% in HSE06-D3(BJ); 11, 10, 39 and 46% in rev-vdW-DF2; 43, 42, 41 and 53% in RPBE; 4, 5, 35 and 24% in ωB97M-V.", "Energies are electronic ones, extrapolated to no smearing, with no zero-point, thermal or entropy terms and no spin–orbit coupling. They hold for this slab and coverage, and the slab's size wasn't varied for this case.", "These are differences between minima. No barrier was calculated, nor any decomposition of the ligands, and each gas is the one written molecule, though some would condense or form larger ones.", "A conversion counts from the free reagent and the bare surface, so it includes the binding of all that stays. The merely adsorbed reagent may lie far lower, so a negative value doesn't show that the oxide is etched."], "values": [{"quantity": "energy of the conversion", "definition": "[the starting surface] + NbF₅ → [the surface with 1 Nb in place of its Ti atom, and 1 F adsorbed] + TiF₄", "eV": {"r²SCAN+rVV10": -0.77, "HSE06-D3(BJ)": -0.84, "rev-vdW-DF2": -0.74, "RPBE": -0.58, "ωB97M-V": -0.83}, "agreement": "The 4 methods with dispersion agree on the sign, and span 0.10 eV, or 13% of r²SCAN+rVV10's value. RPBE, without dispersion, has the same sign as r²SCAN+rVV10."}], "states": {"about": "All of these are r²SCAN+rVV10's, unless a key names another method. An atom's number is its place in the cell, and a bonded neighbour is any atom within about 1.3 times the sum of the covalent radii. A slab's gap and edges are those of the whole thin slab at its k-points, surface states and underside included, so they aren't the material's own. Where a molecule has no bound empty level, its LUMO is a state of its box. The dipole is the whole cell's, and is positive where its positive end is on top. Numbers differ from state to state. Positions are those of the reacting atom, its ligands and their bonded neighbours, or of the atoms around a vacancy, with the vacuum along +z.", "each": [{"state": "the starting surface", "formula": "Ti₆₄O₁₂₈", "bonded_neighbours_Å": {"Ti181": "O149 1.77, O189 1.82, O173 1.97, O175 1.97, O164 2.03"}, "bonds_that_tie_it_to_the_surface_Å": {"Ti181": [1.77, 1.82, 1.97, 1.97, 2.03]}, "bader_charges_e": {"Ti181": 2.29}, "gap_eV": {"r²SCAN+rVV10": 2.84, "HSE06-D3(BJ)": 3.98}, "band_edges_from_the_vacuum_eV": {"r²SCAN+rVV10": {"highest_filled": -7.83, "lowest_empty": -4.99}, "HSE06-D3(BJ)": {"highest_filled": -8.55, "lowest_empty": -4.58}}, "dipole_e_Å": 0.01, "positions_Å": "O149 4.03 8.75 16.42; O164 6.37 7.03 17.39; O173 4.08 6.37 18.14; O175 6.32 9.41 18.14; Ti181 4.79 8.19 17.92; O189 3.51 9.14 18.80"}, {"state": "NbF₅", "formula": "NbF₅", "bonded_neighbours_Å": {"Nb1": "F4 1.84, F6 1.84, F5 1.84, F3 1.87, F2 1.87"}, "bader_charges_e": {"Nb1": 3.08, "F6": -0.6}}, {"state": "the surface with 1 Nb in place of its Ti atom, and 1 F adsorbed", "formula": "NbTi₆₃O₁₂₈F", "other_starts_relaxed_by_dft_lie_higher_by_eV": [0.45], "bonded_neighbours_Å": {"Nb192": "O188 1.86, O175 1.99, O173 1.99, O149 2.06, O164 2.13, F193 1.87"}, "bonds_that_tie_it_to_the_surface_Å": {"Nb192": [1.86, 1.99, 1.99, 2.06, 2.13]}, "ligands'_bonds_to_metal_atoms_Å": ["F: F193–Nb192 1.87"], "bader_charges_e": {"Nb192": 2.93, "F193": -0.64}, "gap_eV": {"r²SCAN+rVV10": 2.84, "HSE06-D3(BJ)": 3.97}, "band_edges_from_the_vacuum_eV": {"r²SCAN+rVV10": {"highest_filled": -8.06, "lowest_empty": -5.23}, "HSE06-D3(BJ)": {"highest_filled": -8.81, "lowest_empty": -4.84}}, "dipole_e_Å": -0.2, "positions_Å": "O149 3.99 8.78 16.54; O164 6.32 7.07 17.38; O173 4.02 6.37 18.13; O175 6.31 9.46 18.13; O188 3.37 9.24 18.91; Nb192 4.79 8.19 18.34; F193 5.37 7.76 20.07"}, {"state": "TiF₄", "formula": "TiF₄", "bonded_neighbours_Å": {"Ti1": "F4 1.75, F5 1.75, F3 1.75, F2 1.75"}, "bader_charges_e": {"Ti1": 2.42, "F2": -0.61, "F3": -0.61, "F4": -0.61, "F5": -0.61}, "homo_lumo_gap_eV": {"r²SCAN+rVV10": 6.94, "HSE06-D3(BJ)": 8.61}, "positions_Å": "Ti1 8.33 8.39 7.97; F2 8.55 6.69 8.29; F3 8.80 9.32 9.37; F4 6.65 8.70 7.60; F5 9.32 8.85 6.60"}]}, "run_times": ["r²SCAN+rVV10 relaxation in our DFT code, with the learned potential PET-MAD choosing the steps, 3 runs (192 to 193 atoms): 134 to 210 s each on 16 vCPUs (AMD EPYC).", "r²SCAN+rVV10 single point in our DFT code, with a search for lower electronic states, 3 runs (192 to 193 atoms): 271 to 296 s each on 16 vCPUs (AMD EPYC).", "search for low forms with the learned potential PET-MAD and D3(BJ), 4 runs (193 to 195 atoms): 3,079 to 7,698 s each on 16 vCPUs (AMD EPYC, Intel Xeon).", "search for low forms with the learned potential PET-MAD and D3(BJ) (192 atoms): 4,160 s on 32 vCPUs (AMD EPYC).", "rev-vdW-DF2 single point in our DFT code, with a search for lower electronic states, 2 runs (192 to 193 atoms): 162 to 201 s each on 16 vCPUs (AMD EPYC).", "RPBE single point in our DFT code, with a search for lower electronic states, 2 runs (192 to 193 atoms): 111 to 142 s each on 16 vCPUs (AMD EPYC, Intel Xeon).", "HSE06-D3(BJ) single point in our DFT code, with a search for lower electronic states, 2 runs (192 to 193 atoms): 29 to 30 s each on one H200.", "ωB97M-V single point in our DFT code, with a search for lower electronic states, 2 runs (192 to 193 atoms): 55 to 66 s each on one H200.", "search for a molecule's low forms with the learned potential OrbMol-v2, 2 runs (5 to 6 atoms): 13 to 16 s each on 8 vCPUs (AMD EPYC, Intel Xeon).", "r²SCAN+rVV10 relaxation of a molecule in our DFT code, with the learned potential OrbMol-v2 choosing the steps, 2 runs (5 to 6 atoms): 16 to 35 s each on 16 vCPUs (AMD EPYC).", "r²SCAN+rVV10 single point of a molecule in our DFT code, with a search for lower electronic states, 2 runs (5 to 6 atoms): 39 to 60 s each on 8 vCPUs (AMD EPYC).", "rev-vdW-DF2 single point of a molecule in our DFT code, with a search for lower electronic states, 2 runs (5 to 6 atoms): 20 to 32 s each on 8 vCPUs (AMD EPYC).", "RPBE single point of a molecule in our DFT code, with a search for lower electronic states, 2 runs (5 to 6 atoms): 11 to 19 s each on 8 vCPUs (AMD EPYC).", "HSE06-D3(BJ) single point of a molecule in our DFT code, with a search for lower electronic states, 2 runs (5 to 6 atoms): 11 to 12 s each on one H200.", "ωB97M-V single point of a molecule in our DFT code, with a search for lower electronic states, 2 runs (5 to 6 atoms): 10 to 12 s each on one H200."]}